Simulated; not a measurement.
{"subject": "A step of wet etching: the Si–O bond of Si(OSiH₃)₂(CH₃)–OSiH₃, attacked in water by HCl, with 3 further water molecules", "context": "The cluster is a free molecule that stands for one site of a low-k organosilicate, with no lattice to hold it. The etchant is met in hydrochloric acid and the SC-2 clean. Clusters and etchants are crossed systematically, so this needn't be a workable etch, and one step's rate isn't a film's etch rate.", "cluster_smiles": "C[Si:1](O[SiH3])(O[SiH3])[O:2][SiH3]", "etchant_smiles": "[ClH:3]", "numbered_atoms": "1 is the centre, 2 leaves it, and 3 or an atom like it attacks. Protons on N, O, S and halogens are free to move, so the names are of the starting forms.", "total_charge": 0, "method": {"search": "A learned potential (OrbMol-v2), with a correction for the solvent that we fitted to DFT, searched at random for the complexes, intermediates and saddles, with protons passing directly or by way of the other molecules. It kept only paths on which the named etchant breaks the named bond, though a water may bind the centre too, and which leave the cluster's other bonds whole. So an attack by another of the molecules, on another bond or on a capping group may be faster. Most of that search ran on a quicker network that we taught to copy the potential, which then refined the lowest. All structures are closed shells, so no path by way of radicals, or of the solid's own electrons and holes, was searched.", "structures_and_vibrations": "B3LYP-D4 in PySCF, in a C-PCM continuum of water with SMD's radii (but at least 2 Å for metals), then converged the lowest candidates, followed each saddle downhill to both its ends by relaxations in short steps, and gave the vibrations, by differences of its forces. Its basis is def2-SVP on H to F, and def2-TZVP on heavier atoms without the main groups' f functions, with diffuse functions on N, chalcogens and halogens. Every structure, vibration and energy here is from DFT or beyond. ", "energies": "Final energies are single points by PySCF, in the def2-TZVPD basis with density fitting, in SMD's continuum of water at 25 °C, with SMD18's radii for Br and I and at least 2 Å for each metal. Elements past Kr have def2's scalar-relativistic core potentials, and there is no other relativity, no spin–orbit coupling and no counterpoise correction. The second continuum is C-PCM, with 1.2 times the van der Waals radii (1.32 Å for H, and at least 2.4 Å for metals) and no surface tensions. The values in a vacuum are on the same structures. There most ions with two or more negative charges don't bind their last electrons, which only the basis holds in. CCSD(T) is a composite estimate of its basis limit in a vacuum, with ωB97M-V's solvation energy added: Hartree–Fock in quadruple zeta, MP2's correlation extrapolated from triple and quadruple zeta (both by PySCF), and Psi4's DLPNO-CCSD(T) less its local MP2 in triple zeta, with its normal cut-offs, but for a tight one on pairs and looser ones on triples. The bases are jun-cc-pV(n+d)Z for H, B to F and Al to Cl, cc-pwCVnZ for the d block, and aug-cc-pwCVnZ less its highest diffuse shell for the heavier p block, with core potentials from Cu on. The d block's outer cores and the heavier p block's d shells are correlated, and other cores are frozen. On 14 small reactions of ours, the local approximation was 0.014 eV (0.6% of their mean size) from canonical CCSD(T) on average, and at most 0.04 eV (3%), and bound every complex a little too weakly.", "charges_and_bond_orders": "Charges, Wiberg's bond orders (both in intrinsic atomic orbitals) and frontier levels are ωB97M-V's in SMD. Atoms are numbered by their lines in that point's own structure, and angles are in degrees.", "free_energies": "A free energy adds to each method's energy the zero-point and thermal terms of a rigid rotor and harmonic oscillator, with Grimme's free-rotor entropy for soft modes, at 1 mol/L. Each state is the lowest arrangement that was found for it, with no symmetry number or entropy of conformers, so values are for one bond. Changes of conformer and of hydrogen bonds, the moves of protons away from an intermediate's centre or within the reactants' and products' complexes, and a metal's uptake of water are all taken to be fast.", "barriers_and_rates": "The barrier is the largest rise in free energy along the path, from the separate reactants, their complex, or any intermediate that is reached before that rise's top. B3LYP-D4, with estimated thermal terms, judges which minima off the path are so reached. But where such a minimum seemed deep enough to raise the barrier, and its way in lay within about 30 kJ/mol of that top, ωB97M-V at 25 °C settles it for all methods. Every method's barrier is along the path that is lowest by ωB97M-V, which needn't be its own lowest. Rates are Eyring's, with no tunnelling or recrossing. The continuum is that of pure water at 25 °C at every temperature, which is a rough stand-in for a hot or concentrated bath, and its own entropy is counted in the energy. Bringing molecules together costs a gas's entropy here, so a barrier from the separate reactants probably grows too fast with temperature, by roughly 15 kJ/mol in 100 K, and these rates give no reliable activation energy."}, "known_errors": "These calculations missed their check against measurements, in every method. On 31 measured rates of molecules in water, ωB97M-V's barriers are 13 kJ/mol (17%) off on average, which is over a hundredfold in rate. It orders 49 of 53 clearly different pairs of molecules' rates rightly, but its differences are about as far off as the measured ones are large. Against 19 etch rates of Si, Ge and their compounds, each taken as one site's barrier, it's 27 kJ/mol (30%) off, and orders only 16 of 21 clear pairs rightly, so it doesn't predict selectivities. Its 22 activation energies are 30 kJ/mol (51%) too low on average. No molecule tested an oxidation, fluoride's attack on Si, or any bond of Si or Ge but Si–O, and nothing tested HfO₂, ZrO₂, a low-k film or any III–V compound but AlN. For Si–O bonds, ωB97M-V's barriers are 13 kJ/mol (19%) too high on average for four methylsiloxanes with H₃O⁺ and OH⁻, but 30 (30%) too low against six etch rates of silica. In our own tests, three new searches in place of the one, with an earlier and less thorough way of following them up, moved 102 barriers by 4 kJ/mol (6%) on average, 13 of them by over 10, and by at most 26. Converging and vibrating the structures again in a triple-zeta basis on every atom moved 21 smaller cases' barriers by 1.2 kJ/mol (1.4%) on average, and by at most 4. The forces leave out the grid's response. Adding it, on a finer grid, moved 34 structures' free energies by 0.3 kJ/mol on average (0.4% of a typical barrier), and by at most 3.", "separate_reactants": {"about": "The zero of every level is the cluster alone at 1 mol/L, and the etchant together with its waters at 1 mol/L, each in the continuum. That leaves out the coming together of Cl⁻ and H₃O⁺ from a dilute bath, whose free energy is +22 kJ/mol by ωB97M-V at 1 mol/L, from three waters round each.", "cluster": {"centre": "Si2", "centre's_charge": 1.84, "centre's_neighbours": [{"atoms": "Si2–O7", "group": "O(Si), which leaves", "length_ang": 1.637, "bond_order": 0.72, "charge": -1.01, "hydrogen_bonds_accepted": 0}, {"atoms": "Si2–C1", "group": "CH₃", "length_ang": 1.834, "bond_order": 0.82, "charge": -0.93, "angle_from_the_leaving_atom": 111}, {"atoms": "Si2–O3", "group": "O(Si)", "length_ang": 1.637, "bond_order": 0.72, "charge": -1.01, "hydrogen_bonds_accepted": 0, "angle_from_the_leaving_atom": 108}, {"atoms": "Si2–O5", "group": "O(Si)", "length_ang": 1.637, "bond_order": 0.72, "charge": -1.01, "hydrogen_bonds_accepted": 0, "angle_from_the_leaving_atom": 108}], "highest_filled_eV": -10.901, "lowest_empty_eV": 0.839}, "etchant_with_its_waters": {"molecules": "Cl⁻ + H₃O⁺ + 2 H₂O", "highest_filled_eV": -9.665}}, "mechanism": "direct: no adduct of the new group was found to lie on the path", "lowest_path_found": [{"point": "the reactants' complex", "molecules": "Si₄CH₁₂O₃ + Cl⁻ + H₃O⁺ + 2 H₂O", "free_energy_at_25_C_kJ_per_mol": {"ωB97M-V": 34.9, "PBE0-D3(BJ)": 31.8, "r²SCAN-D4": 34.0, "LC-ωPBE-D3(BJ)": 35.1, "ωB97M-V in C-PCM": 35.7}, "energy_without_thermal_terms_by_ωB97M-V_kJ_per_mol": -25.6, "centre": "Si2", "centre's_charge": 1.83, "centre's_neighbours": [{"atoms": "Si2–O7", "group": "O(Si), which leaves", "length_ang": 1.645, "bond_order": 0.71, "charge": -1.0, "hydrogen_bonds_accepted": 1}, {"atoms": "Si2–C1", "group": "CH₃", "length_ang": 1.83, "bond_order": 0.83, "charge": -0.93, "angle_from_the_leaving_atom": 110}, {"atoms": "Si2–O3", "group": "O(Si)", "length_ang": 1.658, "bond_order": 0.69, "charge": -0.99, "hydrogen_bonds_accepted": 1, "angle_from_the_leaving_atom": 107}, {"atoms": "Si2–O5", "group": "O(Si)", "length_ang": 1.625, "bond_order": 0.74, "charge": -1.0, "hydrogen_bonds_accepted": 0, "angle_from_the_leaving_atom": 108}]}, {"point": "saddle 1", "what": "Between the two ends of its descents, Si2–Cl9 forms, Si2–O7 breaks, H29 moves from O10 to O11 and H30 moves from O11 to O7.", "unstable_mode_per_cm": "98i", "that_mode_mostly_changes": ["Si2–O7"], "free_energy_at_25_C_kJ_per_mol": {"ωB97M-V": 88.5, "PBE0-D3(BJ)": 98.3, "r²SCAN-D4": 101.2, "LC-ωPBE-D3(BJ)": 90.2, "ωB97M-V in C-PCM": 89.0}, "energy_without_thermal_terms_by_ωB97M-V_kJ_per_mol": 31.4, "centre": "Si2", "centre's_charge": 1.65, "centre's_neighbours": [{"atoms": "Si2–O7", "group": "OH(Si), which leaves", "length_ang": 2.198, "bond_order": 0.22, "charge": -0.86, "hydrogen_bonds_accepted": 0}, {"atoms": "Si2–C1", "group": "CH₃", "length_ang": 1.85, "bond_order": 0.84, "charge": -0.89, "angle_from_the_leaving_atom": 85}, {"atoms": "Si2–O3", "group": "O(Si)", "length_ang": 1.635, "bond_order": 0.72, "charge": -1.0, "hydrogen_bonds_accepted": 0, "angle_from_the_leaving_atom": 82}, {"atoms": "Si2–O5", "group": "O(Si)", "length_ang": 1.632, "bond_order": 0.74, "charge": -1.0, "hydrogen_bonds_accepted": 0, "angle_from_the_leaving_atom": 84}, {"atoms": "Si2–Cl9", "group": "Cl", "length_ang": 2.247, "bond_order": 0.62, "charge": -0.48, "hydrogen_bonds_accepted": 1, "angle_from_the_leaving_atom": 177}]}, {"point": "the products' complex", "molecules": "Si₃CH₉O₂Cl + SiH₄O + 3 H₂O", "free_energy_at_25_C_kJ_per_mol": {"ωB97M-V": 67.0, "PBE0-D3(BJ)": 72.0, "r²SCAN-D4": 78.2, "LC-ωPBE-D3(BJ)": 65.6, "ωB97M-V in C-PCM": 68.8}, "energy_without_thermal_terms_by_ωB97M-V_kJ_per_mol": 16.8, "centre": "Si2", "centre's_charge": 1.66, "centre's_neighbours": [{"atoms": "Si2–O7", "group": "OH(Si), which leaves", "length_ang": 3.371, "bond_order": 0, "charge": -0.91, "hydrogen_bonds_accepted": 0}, {"atoms": "Si2–C1", "group": "CH₃", "length_ang": 1.832, "bond_order": 0.84, "charge": -0.91}, {"atoms": "Si2–O3", "group": "O(Si)", "length_ang": 1.618, "bond_order": 0.75, "charge": -1.0, "hydrogen_bonds_accepted": 0}, {"atoms": "Si2–O5", "group": "O(Si)", "length_ang": 1.635, "bond_order": 0.72, "charge": -0.99, "hydrogen_bonds_accepted": 1}, {"atoms": "Si2–Cl9", "group": "Cl", "length_ang": 2.099, "bond_order": 0.82, "charge": -0.39, "hydrogen_bonds_accepted": 0}], "imaginary_modes_counted_as_real_per_cm": ["14i"]}], "barrier": {"at_25_C_kJ_per_mol": {"ωB97M-V": 88.5, "PBE0-D3(BJ)": 98.3, "r²SCAN-D4": 101.2, "LC-ωPBE-D3(BJ)": 90.2, "ωB97M-V in C-PCM": 89.0}, "range_over_the_methods_kJ_per_mol": 12.7, "that_range_as_percent_of_ωB97M-V's_barrier": 14, "by_ωB97M-V_it_runs": "from the separate reactants to saddle 1", "its_parts_by_ωB97M-V_kJ_per_mol": {"energy_in_a_vacuum": -37.0, "the_continuum": 68.4, "zero_point_energy": 4.8, "thermal_enthalpy": 4.2, "minus_T_times_entropy": 48.0}, "the_same_rise_by_the_structures'_B3LYP-D4_kJ_per_mol": 101.3}, "rates": [{"celsius": 25, "barrier_by_ωB97M-V_kJ_per_mol": 88.5, "log10_of_the_rate_per_second_with_1_mol_per_L_of_etchant_with_its_parts_together": {"ωB97M-V": -2.7, "PBE0-D3(BJ)": -4.4, "r²SCAN-D4": -4.9, "LC-ωPBE-D3(BJ)": -3.0, "ωB97M-V in C-PCM": -2.8}}, {"celsius": 80, "barrier_by_ωB97M-V_kJ_per_mol": 97.4, "log10_of_the_rate_per_second_with_1_mol_per_L_of_etchant_with_its_parts_together": {"ωB97M-V": -1.5, "PBE0-D3(BJ)": -3.0, "r²SCAN-D4": -3.4, "LC-ωPBE-D3(BJ)": -1.8, "ωB97M-V in C-PCM": -1.6}}], "another_path": {"mechanism": "associative: the centre takes a new group, and the bond breaks afterwards", "points": ["the reactants' complex", {"point": "saddle 2", "what": "Between the two ends of its descents, Si2–Cl9 forms, H25 moves from O10 to O7 and H27 moves from O12 to O10.", "unstable_mode_per_cm": "148i", "that_mode_mostly_changes": ["O10–H25", "O7–H25", "Si2–Cl9"], "free_energy_at_25_C_kJ_per_mol": {"ωB97M-V": 90.5, "PBE0-D3(BJ)": 96.3, "r²SCAN-D4": 97.8, "LC-ωPBE-D3(BJ)": 92.1, "ωB97M-V in C-PCM": 89.6}, "energy_without_thermal_terms_by_ωB97M-V_kJ_per_mol": 30.2, "centre": "Si2", "centre's_charge": 1.72, "centre's_neighbours": [{"atoms": "Si2–O7", "group": "OH(Si), which leaves", "length_ang": 1.824, "bond_order": 0.45, "charge": -0.87, "hydrogen_bonds_accepted": 0}, {"atoms": "Si2–C1", "group": "CH₃", "length_ang": 1.85, "bond_order": 0.83, "charge": -0.9, "angle_from_the_leaving_atom": 97}, {"atoms": "Si2–O3", "group": "O(Si)", "length_ang": 1.648, "bond_order": 0.71, "charge": -0.99, "hydrogen_bonds_accepted": 1, "angle_from_the_leaving_atom": 93}, {"atoms": "Si2–O5", "group": "O(Si)", "length_ang": 1.636, "bond_order": 0.73, "charge": -0.99, "hydrogen_bonds_accepted": 0, "angle_from_the_leaving_atom": 89}, {"atoms": "Si2–Cl9", "group": "Cl", "length_ang": 2.562, "bond_order": 0.35, "charge": -0.65, "hydrogen_bonds_accepted": 0, "angle_from_the_leaving_atom": 175}], "other_changing_bonds": [{"atoms": "O7–H25", "length_ang": 1.114, "bond_order": 0.51}, {"atoms": "O10–H25", "length_ang": 1.326, "bond_order": 0.32}]}, {"point": "intermediate 1", "what": "an adduct", "molecules": "Si₄CH₁₃O₃Cl + 3 H₂O", "free_energy_at_25_C_kJ_per_mol": {"ωB97M-V": 90.4, "PBE0-D3(BJ)": 97.1, "r²SCAN-D4": 99.5, "LC-ωPBE-D3(BJ)": 92.2, "ωB97M-V in C-PCM": 88.2}, "energy_without_thermal_terms_by_ωB97M-V_kJ_per_mol": 29.3, "centre": "Si2", "centre's_charge": 1.69, "centre's_neighbours": [{"atoms": "Si2–O7", "group": "OH(Si), which leaves", "length_ang": 1.87, "bond_order": 0.41, "charge": -0.85, "hydrogen_bonds_accepted": 0}, {"atoms": "Si2–C1", "group": "CH₃", "length_ang": 1.853, "bond_order": 0.83, "charge": -0.9, "angle_from_the_leaving_atom": 95}, {"atoms": "Si2–O3", "group": "O(Si)", "length_ang": 1.652, "bond_order": 0.7, "charge": -0.99, "hydrogen_bonds_accepted": 1, "angle_from_the_leaving_atom": 90}, {"atoms": "Si2–O5", "group": "O(Si)", "length_ang": 1.641, "bond_order": 0.72, "charge": -0.99, "hydrogen_bonds_accepted": 0, "angle_from_the_leaving_atom": 87}, {"atoms": "Si2–Cl9", "group": "Cl", "length_ang": 2.447, "bond_order": 0.44, "charge": -0.59, "hydrogen_bonds_accepted": 0, "angle_from_the_leaving_atom": 175}]}, {"point": "saddle 3", "what": "Between the two ends of its descents, Si2–O7 breaks.", "unstable_mode_per_cm": "82i", "that_mode_mostly_changes": ["Si2–O7"], "free_energy_at_25_C_kJ_per_mol": {"ωB97M-V": 89.8, "PBE0-D3(BJ)": 97.1, "r²SCAN-D4": 101.5, "LC-ωPBE-D3(BJ)": 89.9, "ωB97M-V in C-PCM": 90.5}, "energy_without_thermal_terms_by_ωB97M-V_kJ_per_mol": 28.8, "note": "By ωB97M-V, with the thermal terms, it lies under a neighbouring minimum, and so is no barrier from that side.", "centre": "Si2", "centre's_charge": 1.65, "centre's_neighbours": [{"atoms": "Si2–O7", "group": "OH(Si), which leaves", "length_ang": 2.134, "bond_order": 0.25, "charge": -0.86, "hydrogen_bonds_accepted": 0}, {"atoms": "Si2–C1", "group": "CH₃", "length_ang": 1.85, "bond_order": 0.84, "charge": -0.89, "angle_from_the_leaving_atom": 89}, {"atoms": "Si2–O3", "group": "O(Si)", "length_ang": 1.639, "bond_order": 0.72, "charge": -0.99, "hydrogen_bonds_accepted": 0, "angle_from_the_leaving_atom": 81}, {"atoms": "Si2–O5", "group": "O(Si)", "length_ang": 1.649, "bond_order": 0.7, "charge": -0.99, "hydrogen_bonds_accepted": 1, "angle_from_the_leaving_atom": 85}, {"atoms": "Si2–Cl9", "group": "Cl", "length_ang": 2.244, "bond_order": 0.63, "charge": -0.5, "hydrogen_bonds_accepted": 0, "angle_from_the_leaving_atom": 175}]}, "the products' complex"], "barrier_at_25_C_kJ_per_mol": {"ωB97M-V": 90.5, "PBE0-D3(BJ)": 97.1, "r²SCAN-D4": 101.5, "LC-ωPBE-D3(BJ)": 92.2, "ωB97M-V in C-PCM": 90.5}}, "net_reaction": {"about": "That bond's reaction with the neutral reagent, between separate molecules in the continuum with no explicit water, each at 1 mol/L but for water, which is pure. Against eight measured equilibria, ωB97M-V's net reactions are 28 kJ/mol (109%) too favourable for the four in which HF replaces a borate's OH, and 6 (47%) off on average for the rest.", "smiles": "C[Si](O[SiH3])(O[SiH3])O[SiH3] + Cl >> C[Si](Cl)(O[SiH3])O[SiH3] + O[SiH3]", "free_energy_at_25_C_kJ_per_mol": {"ωB97M-V": 8.7, "PBE0-D3(BJ)": 4.9, "r²SCAN-D4": 8.6, "LC-ωPBE-D3(BJ)": 10.3, "CCSD(T)": 9.9, "ωB97M-V in C-PCM": 15.1}, "energy_without_thermal_terms_by_ωB97M-V_kJ_per_mol": 12.7}, "starts_in_the_search": 9285, "series": ["Si(OSiH₃)₂R–OSiH₃, in which what changes is the group R on the centre", "Si–OSiH₃, with OSiH₃ or CH₃ on the centre, in which what changes is the number of CH₃ groups on the centre", "Si(OSiH₃)₂(CH₃)–OSiH₃ with each etchant"], "structures_ang": {"the separate cluster": ["C -0.436 2.514 -1.015", "Si -0.142 0.832 -0.345", "O -1.552 0.116 0.077", "Si -2.288 -0.923 1.121", "O 0.814 0.897 0.982", "Si 1.932 0.108 1.898", "O 0.594 -0.116 -1.459", "Si 0.783 -1.652 -2.021", "H 0.515 2.979 -1.320", "H -0.908 3.155 -0.255", "H -1.099 2.469 -1.893", "H -1.984 -0.538 2.520", "H -1.806 -2.304 0.877", "H -3.748 -0.852 0.884", "H 2.375 1.025 2.972", "H 1.325 -1.108 2.493", "H 3.090 -0.284 1.059", "H -0.543 -2.267 -2.273", "H 1.557 -1.586 -3.281", "H 1.519 -2.465 -1.022"], "the reactants' complex": ["C 0.838 0.694 -1.530", "Si 0.784 -0.379 -0.048", "O -0.612 -1.275 -0.031", "Si -0.912 -2.906 0.173", "O 2.006 -1.445 0.060", "Si 3.457 -2.077 -0.392", "O 0.783 0.532 1.321", "Si 1.515 0.457 2.812", "Cl -1.425 4.116 -1.278", "O -2.855 1.573 -2.275", "O -1.575 2.282 1.200", "O -2.757 0.418 -0.025", "H 0.764 0.091 -2.449", "H 0.006 1.414 -1.513", "H 1.783 1.260 -1.557", "H -0.250 -3.670 -0.908", "H -2.379 -3.069 0.104", "H -0.401 -3.346 1.491", "H 3.295 -3.537 -0.580", "H 3.903 -1.449 -1.658", "H 4.448 -1.812 0.677", "H 1.199 -0.836 3.463", "H 2.981 0.592 2.654", "H 0.977 1.579 3.610", "H -0.693 1.883 1.329", "H -2.427 2.442 -2.044", "H -3.755 1.795 -2.563", "H -2.338 1.190 0.549", "H -1.461 2.936 0.458", "H -2.848 0.828 -0.979", "H -2.051 -0.280 -0.071"], "saddle 1": ["C -1.447 0.005 1.428", "Si -0.880 -0.380 -0.290", "O -0.797 -1.940 -0.772", "Si -1.372 -3.016 -1.882", "O 0.029 0.684 -1.130", "Si 1.501 0.772 -1.869", "O 1.023 -0.912 0.673", "Si 1.617 -2.464 0.800", "Cl -2.776 0.120 -1.386", "O 0.528 3.210 0.953", "O 1.872 1.113 2.041", "O -1.996 3.139 -0.216", "H -1.375 -0.907 2.040", "H -2.482 0.369 1.451", "H -0.793 0.765 1.878", "H -2.793 -3.332 -1.608", "H -0.555 -4.243 -1.748", "H -1.234 -2.469 -3.252", "H 1.896 -0.558 -2.389", "H 1.365 1.724 -2.996", "H 2.535 1.269 -0.935", "H 2.837 -2.394 1.642", "H 0.624 -3.352 1.443", "H 1.969 -2.979 -0.540", "H 0.468 3.976 1.543", "H -0.372 3.121 0.557", "H -2.679 3.346 0.440", "H 2.806 1.300 1.862", "H 1.373 1.882 1.658", "H 1.410 -0.159 1.235", "H -2.300 2.310 -0.630"], "the products' complex": ["C -1.806 0.756 -0.466", "Si -0.221 1.543 0.007", "O 0.783 1.750 -1.245", "Si 1.902 2.599 -2.110", "O 0.539 0.748 1.217", "Si 2.013 0.057 1.575", "O 0.930 -1.512 -0.832", "Si 1.173 -1.327 -2.447", "Cl -0.627 3.451 0.781", "O -1.183 -2.904 0.012", "O -1.318 0.083 3.307", "O -2.752 -1.833 1.963", "H -1.626 -0.261 -0.842", "H -2.477 0.697 0.404", "H -2.299 1.346 -1.254", "H 1.691 4.050 -1.897", "H 3.260 2.218 -1.662", "H 1.725 2.264 -3.540", "H 2.949 0.196 0.442", "H 1.805 -1.355 1.953", "H 2.550 0.794 2.745", "H 2.404 -0.520 -2.613", "H 0.036 -0.643 -3.114", "H 1.369 -2.641 -3.118", "H -0.677 0.399 2.639", "H 0.139 -2.021 -0.506", "H -1.736 -2.509 0.735", "H -1.828 0.870 3.553", "H -3.500 -1.390 1.535", "H -0.941 -3.788 0.327", "H -2.277 -1.116 2.452"], "saddle 2": ["C 0.134 1.935 -1.777", "Si 0.265 1.107 -0.128", "O -1.062 0.354 0.497", "Si -2.658 0.717 0.777", "O 1.561 1.293 0.854", "Si 2.249 2.214 2.038", "O 0.978 -0.464 -0.721", "Si 2.479 -1.104 -0.267", "Cl -0.633 3.274 0.901", "O -0.367 -1.716 -2.325", "O -0.598 -2.304 1.416", "O -1.859 -3.261 -0.798", "H 0.339 1.228 -2.595", "H -0.866 2.369 -1.915", "H 0.865 2.756 -1.833", "H -3.368 -0.583 0.687", "H -2.855 1.272 2.132", "H -3.190 1.630 -0.257", "H 1.407 2.255 3.253", "H 2.549 3.581 1.560", "H 3.526 1.531 2.364", "H 3.559 -0.180 -0.665", "H 2.574 -2.365 -1.036", "H 2.514 -1.385 1.180", "H 0.364 -1.029 -1.458", "H -0.919 -1.107 -2.843", "H -0.999 -2.301 -1.801", "H -2.789 -2.988 -0.766", "H -0.677 -1.358 1.174", "H -1.480 -2.987 0.076", "H -1.041 -2.382 2.275"], "intermediate 1": ["C 0.048 1.738 -2.078", "Si 0.078 1.214 -0.301", "O -1.199 0.365 0.315", "Si -2.844 0.558 0.432", "O 1.302 1.606 0.718", "Si 1.829 2.717 1.819", "O 0.995 -0.385 -0.615", "Si 2.519 -0.793 -0.001", "Cl -1.041 3.300 0.318", "O -0.263 -1.985 -2.036", "O -0.489 -1.977 1.778", "O -1.204 -3.688 -0.217", "H 0.403 0.941 -2.746", "H -0.970 2.032 -2.372", "H 0.697 2.619 -2.205", "H -3.396 -0.818 0.488", "H -3.213 1.273 1.672", "H -3.383 1.253 -0.757", "H 0.894 2.829 2.960", "H 2.043 4.040 1.192", "H 3.130 2.199 2.308", "H 3.524 0.177 -0.476", "H 2.787 -2.130 -0.577", "H 2.492 -0.870 1.471", "H 0.491 -1.086 -1.239", "H 0.299 -2.458 -2.670", "H -0.640 -2.680 -1.421", "H -1.033 -1.962 2.580", "H -0.675 -1.128 1.326", "H -1.010 -3.130 0.579", "H -2.169 -3.771 -0.241"], "saddle 3": ["C -1.899 0.696 -0.504", "Si -0.104 1.026 -0.203", "O 0.902 1.492 -1.410", "Si 1.734 2.789 -2.000", "O 0.603 0.443 1.169", "Si 1.954 -0.457 1.518", "O 0.344 -0.892 -1.023", "Si 1.165 -1.140 -2.460", "Cl -0.391 3.092 0.626", "O -0.956 -2.805 0.096", "O -1.278 0.318 3.274", "O -2.534 -1.797 2.046", "H -2.472 0.938 0.403", "H -2.244 1.370 -1.305", "H -2.108 -0.339 -0.799", "H 2.643 3.341 -0.969", "H 2.530 2.285 -3.143", "H 0.805 3.841 -2.472", "H 2.999 -0.225 0.496", "H 1.615 -1.895 1.586", "H 2.433 -0.002 2.843", "H 2.570 -0.704 -2.329", "H 0.502 -0.429 -3.574", "H 1.121 -2.601 -2.711", "H -0.606 0.528 2.595", "H -0.161 -1.671 -0.594", "H -1.521 -2.430 0.826", "H -1.815 1.122 3.354", "H -3.350 -1.465 1.640", "H -0.347 -3.419 0.534", "H -2.132 -1.010 2.491"]}, "run_times": ["search by a learned potential (OrbMol-v2) plus a model of solvation (31 atoms): 727 s on 32 vCPUs (Intel Xeon).", "convergence of saddles, with the descents to their ends, by B3LYP-D4 in C-PCM water, in PySCF, 3 runs (31 atoms): 716 to 812 s each on 16 vCPUs (AMD EPYC).", "relaxation of the lowest candidates by B3LYP-D4 in C-PCM water, in PySCF, 3 runs (31 atoms): 601 to 728 s each on 16 vCPUs (AMD EPYC, Intel Xeon).", "vibrations by B3LYP-D4 in C-PCM water, in PySCF, 6 runs (31 atoms): 660 to 1,459 s each on 32 vCPUs (AMD EPYC, Intel Xeon).", "search by a learned potential (OrbMol-v2) plus a model of solvation, 3 runs (11 to 20 atoms): 124 to 353 s each on 16 vCPUs (AMD EPYC).", "relaxation of the lowest candidates by B3LYP-D4 in C-PCM water, in PySCF, 2 runs (16 to 20 atoms): 180 to 205 s each on 8 vCPUs (AMD EPYC, Intel Xeon).", "vibrations by B3LYP-D4 in C-PCM water, in PySCF, 2 runs (16 to 20 atoms): 229 to 328 s each on 16 vCPUs (AMD EPYC).", "relaxation of the lowest candidates by B3LYP-D4 in C-PCM water, in PySCF, 3 runs (2 to 11 atoms): 16 to 324 s each on 4 vCPUs (AMD EPYC).", "vibrations by B3LYP-D4 in C-PCM water, in PySCF, 3 runs (2 to 11 atoms): 7 to 170 s each on 4 vCPUs (AMD EPYC).", "search by a learned potential (OrbMol-v2) plus a model of solvation, 2 runs (2 to 6 atoms): 9 to 18 s each on 4 vCPUs (AMD EPYC).", "def2-TZVPD single points in PySCF, in four functionals in SMD water, and in ωB97M-V also in C-PCM and a vacuum, 6 runs (31 atoms): 651 to 685 s each on 8 vCPUs (AMD EPYC, Intel Xeon).", "def2-TZVPD single points in PySCF, in four functionals in SMD water, and in ωB97M-V also in C-PCM and a vacuum, 5 runs (2 to 20 atoms): 9 to 327 s each on 4 vCPUs (AMD EPYC, Intel Xeon)."]}